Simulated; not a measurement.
{"formula": "Ti3Ni3PdAs4", "space_group": "Pm", "property": "band gap", "method": {"name": "HSE06, without phonons or spin–orbit coupling", "program": "dft", "known_error": "In our tests HSE06 closed several narrow gaps, of up to 0.3 eV, and an optical one of 0.75 eV. A zero can also be false where the real crystal has a lower symmetry."}, "structure": {"cell": {"a": 6.188, "b": 3.696, "c": 7.238, "beta": 91.12}, "sites": [["Ti", "1a", 0, 0, 0], ["Ti", "1a", 0.5, 0, 0.1313], ["Ti", "1b", 0.5711, 0.5, 0.4963], ["Ni", "1a", 0.8892, 0, 0.3742], ["Ni", "1b", 0.1728, 0.5, 0.2578], ["Ni", "1b", 0.6816, 0.5, 0.8739], ["Pd", "1a", 0.4074, 0, 0.75], ["As", "1a", 0.2722, 0, 0.43], ["As", "1a", 0.8149, 0, 0.6889], ["As", "1b", 0.2784, 0.5, 0.9477], ["As", "1b", 0.7909, 0.5, 0.1896]], "relaxed_in": "r²SCAN", "starting_structure": "a calculated one from the Open Quantum Materials Database"}, "values": {"band_gap_eV": 0.0}, "ground_state": {"method": "r²SCAN", "program": "dft", "energy_above_hull_meV_per_atom": 16, "band_gap_eV": 0.0, "magnetic_order": "none"}, "notes_on_the_results": {"notes": ["The valence and conduction bands overlap, by at least 0.51 eV."]}, "run_times": {"this_property": ["HSE06 single point with band energies (11 atoms, 96 k-points, bands at 13 k-points): 28 s on 16 vCPUs (AMD EPYC)."]}}